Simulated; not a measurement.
{"formula": "Rb4CuHg3F12", "space_group": "I4/mmm", "property": "refractive index and optical absorption", "method": {"name": "r²SCAN by independent particles, moved to HSE06's gap, without excitons, local fields, phonons or spin–orbit coupling", "program": "dft", "known_error": "We have no test on magnets, and in our tests on 54 other crystals with direct gaps over 1.2 eV, it missed the refractive index measured below the gap by 3% on average."}, "notes": ["The onsets share the error of HSE06's gap. In our tests on 44 magnetic insulators of 3d metals, HSE06 missed the measured gap, mostly an edge of absorption, by 0.7 eV on average, and was usually too wide.", "The remaining notes are on the crystal's structure and ground state.", "r²SCAN can choose the wrong magnetic order, or give one to a crystal that really has none."], "caution": "Some of these results are doubtful; see the notes after them.", "structure": {"cell": {"a": 8.842, "c": 9.049}, "sites": [["Rb", "8f", 0.25, 0.25, 0.25], ["Cu", "2a", 0, 0, 0], ["Hg", "2b", 0, 0, 0.5], ["Hg", "4c", 0, 0.5, 0], ["F", "4d", 0, 0.5, 0.25], ["F", "4e", 0, 0, 0.2593], ["F", "8i", 0.2186, 0, 0], ["F", "8j", 0.2412, 0.5, 0]], "relaxed_in": "r²SCAN", "starting_structure": "a calculated one from the Alexandria database"}, "values": {"refractive_index_at_long_wavelengths": 1.61, "electronic_permittivity": 2.6, "refractive_index_at_589_nm": 1.65, "refractive_index_at_589_nm_by_polarisation": {"across c": 1.63, "along c": 1.67}, "birefringence_at_long_wavelengths": 0.023, "birefringence_at_589_nm": 0.038, "abbe_number": 21, "onset_of_direct_absorption_at_1_per_μm_eV": 2.99, "onset_above_band_gap_eV": 0.23, "onset_of_direct_absorption_at_10_per_μm_eV": 5.17, "direct_absorption_at_589_nm_per_μm": 0, "efficiency_of_an_ideal_solar_cell_0.5_μm_thick_by_direct_absorption_percent": 4.2}, "ground_state": {"method": "r²SCAN", "program": "dft", "energy_above_hull_meV_per_atom": 18, "magnetic_order": "antiferromagnetic", "kind_of_order_is_decided_in_this_method": false}, "notes_on_the_results": {"notes": ["Every transition is moved up by 1.69 eV, which makes the least direct gap 2.85 eV, as in HSE06. The band gap in HSE06 is 2.76 eV, and without phonons nothing is absorbed between the two. The calculated cell, of 40 atoms, is nearly 8 copies of a smaller one, whose bands it folds together, so the least direct gap here may be an indirect gap of that smaller cell.", "The transition across r²SCAN's least direct gap is forbidden or nearly so: its Kane energy 2|p|²/m is under 0.01 eV. The first transition at that point whose mean Kane energy is 1 eV or more lies 3.01 eV higher.", "Some polarisation reaches 1 per μm at 2.92 eV, and at 3.71 eV all of them do, a spread of 0.79 eV. By axis, it is first reached at 3.66 eV across c and 2.92 eV along c.", "Up to 10 eV, the mean ε₂, smoothed by 0.1 eV, has peaks of 0.46 at 4.0 eV and 2.5 at 6.2 eV.", "Sunlight (AM1.5G) offers 3.4 mA/cm² above the band gap of 2.76 eV, of which a film 500 nm thick on a mirror, with no reflection at its front, absorbs 1.9 by direct transitions. With only the radiative loss of a perfect absorber with that gap, a film's efficiency would be 4.2%. That is as uncertain as the absorption near the edge.", "The shift exceeds the gap that it corrects, so the strength of the absorption near the edge is uncertain. Where that absorption is strong, the index is uncertain too, even at long wavelengths. In a magnet one shift for all transitions is crude, and those within an ion's own shell, which colour many such crystals, are missing. If p, d or f levels of Hg form a band edge, spin–orbit coupling mixes them, which can brighten a weak or forbidden transition, though not one that parity forbids, and can shrink the spread between polarisations.", "The order of its spins splits polarisations that the given structure makes alike, so the spread of the onsets is unsure, and the birefringence may owe something to that order.", "The remaining notes are on the crystal's structure and ground state.", "The crystal's relaxation began in space group Im-3m with 20 atoms in the primitive cell, and didn't keep that symmetry.", "The magnetic order is undecided, since the lowest states are too close to rank with confidence.", "Without a U, the gap in r²SCAN of a compound with moments on an open d shell can be several times too narrow."]}, "run_times": {"this_property": ["HSE06 single point with band energies (40 atoms, 16 k-points, bands at 5 k-points, spin-polarised): 2.3 min on 32 vCPUs (Intel Xeon).", "r²SCAN single point with independent-particle optics (40 atoms, 63 k-points, 339 bands, k·p interpolation between the k-points, spin-polarised): 4.6 min on 16 vCPUs (Intel Xeon).", "r²SCAN single point with independent-particle optics (40 atoms, 63 k-points, 1 k-point for the optics, 54 empty bands, spin-polarised): 86 s on 16 vCPUs (Intel Xeon).", "Together these used 2.8 vCPU-hours."]}}